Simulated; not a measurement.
{"formula": "C23H22BrN3O3", "space_group": "P1", "property": "orbital make-up of the electronic states", "method": {"name": "r²SCAN+rVV10, with Löwdin's projections of the states", "program": "our DFT code", "known_error": "In our tests on 61 crystals, our DFT code and VASP agreed within 0.05 eV on a centre and 1 point on a share nine times in ten, but another choice of orbitals often changes a share by 10 to 60% of itself, and typically moves a centre by 0.1 eV, or by 0.3 for an early metal's d and 0.7 for a metal's p."}, "notes": ["Our DFT code projects the states on free atoms' orbitals, made orthogonal by Löwdin's method, and our own script averages over energy, so counts and shares are approximate.", "A shell's centre is the mean energy of the middle 80% of its filled states, over all its element's atoms, and its marks are the means around their 10% and 90% points. Its count includes its share of the bonds, so a formally empty shell has one too.", "Energies are from the valence-band top, and states are counted down to −12 eV. A shell may have gaps between its marks, so its centre is a mean and needn't be a level. Weight in a distant band can pull a mark far out, and the centre too.", "The shares of the highest filled and the lowest empty state are means over any states that are degenerate with them. Those within 0.3 eV can differ, since a flatter band nearby can outweigh that state.", "The rest of the states lies in shells that aren't named, such as most elements' outer s, or in no orbital, as between the atoms.", "These states are calculated without spin–orbit coupling, which would split Br 4p.", "The remaining notes are on the crystal's structure and ground state.", "In a crystal of molecules, the gap in r²SCAN+rVV10 was typically 35 to 45% narrower than by G₀W₀ in our tests."], "caution": "Some of these results are doubtful; see the notes after them.", "structure": {"cell": {"a": 5.558, "b": 7.831, "c": 11.921, "alpha": 80.82, "beta": 88.17, "gamma": 74.05}, "sites": [["C", "1a", 0, 0, 0], ["C", "1a", -0.0006, 0.8135, 0.9855], ["C", "1a", 0.0281, 0.2303, 0.7544], ["C", "1a", 0.0769, 0.2363, 0.6393], ["C", "1a", 0.0619, 0.9356, 0.3242], ["C", "1a", 0.0795, 0.3196, 0.1263], ["C", "1a", 0.1279, 0.9477, 0.2097], ["C", "1a", 0.1514, 0.5911, 0.8563], ["C", "1a", 0.2417, 0.4437, 0.2654], ["C", "1a", 0.2344, 0.8429, 0.4099], ["C", "1a", 0.3338, 0.5696, 0.7758], ["C", "1a", 0.3738, 0.8638, 0.1829], ["C", "1a", 0.4217, 0.288, 0.3378], ["C", "1a", 0.4479, 0.71, 0.7796], ["C", "1a", 0.4766, 0.7602, 0.3797], ["C", "1a", 0.549, 0.7692, 0.2671], ["C", "1a", 0.7016, 0.0894, 0.7343], ["C", "1a", 0.7527, 0.0928, 0.619], ["C", "1a", 0.7912, 0.1438, 0.9281], ["C", "1a", 0.8385, 0.1584, 0.8026], ["C", "1a", 0.8605, 0.2538, 0.097], ["C", "1a", 0.9388, 0.1679, 0.5712], ["C", "1a", 0.9336, 0.0434, 0.1191], ["H", "1a", 0.0184, 0.5168, 0.8868], ["H", "1a", 0.139, 0.2784, 0.8088], ["H", "1a", 0.1506, 0.5494, 0.3144], ["H", "1a", 0.1773, 0.0258, 0.9723], ["H", "1a", 0.2238, 0.2936, 0.6023], ["H", "1a", 0.1797, 0.8328, 0.4982], ["H", "1a", 0.3306, 0.2398, 0.4139], ["H", "1a", 0.3331, 0.501, 0.1925], ["H", "1a", 0.3833, 0.4675, 0.7218], ["H", "1a", 0.4348, 0.8669, 0.0955], ["H", "1a", 0.4904, 0.1765, 0.2901], ["H", "1a", 0.5805, 0.3302, 0.3637], ["H", "1a", 0.5537, 0.0338, 0.772], ["H", "1a", 0.6026, 0.7382, 0.73], ["H", "1a", 0.614, 0.1078, 0.9456], ["H", "1a", 0.6449, 0.0385, 0.5666], ["H", "1a", 0.7364, 0.7014, 0.2435], ["H", "1a", 0.7034, 0.3072, 0.1502], ["H", "1a", 0.624, 0.3952, 0.9655], ["H", "1a", 0.7605, 0.0069, 0.143], ["H", "1a", 0.8709, 0.9973, 0.3473], ["H", "1a", 0.9748, 0.1754, 0.4809], ["O", "1a", 0.0392, 0.386, 0.2242], ["O", "1a", 0.2697, 0.3068, 0.0718], ["O", "1a", 0.8636, 0.7304, 0.0358], ["N", "1a", 0.1614, 0.7386, 0.9024], ["N", "1a", 0.3439, 0.8128, 0.8552], ["N", "1a", 0.7949, 0.3049, 0.9758], ["Br", "1a", 0.7107, 0.6216, 0.4948]], "relaxed_in": "r²SCAN+rVV10", "starting_structure": "a measured one from the Crystallography Open Database"}, "values": {"filled_shells": {"C 2p": {"electrons_per_atom": 2.8, "centre_eV": -4.9, "lower_mark_eV": -9.4, "upper_mark_eV": -1.2}, "H 1s": {"electrons_per_atom": 0.7, "centre_eV": -5.7, "lower_mark_eV": -10.0, "upper_mark_eV": -2.8}, "O 2p": {"electrons_per_atom": 4.5, "centre_eV": -3.96, "lower_mark_eV": -7.8, "upper_mark_eV": -1.3}, "N 2p": {"electrons_per_atom": 3.4, "centre_eV": -4.52, "lower_mark_eV": -10.1, "upper_mark_eV": -0.4}, "Br 4p": {"electrons_per_atom": 5.0, "centre_eV": -2.45, "lower_mark_eV": -5.5, "upper_mark_eV": -0.9}}, "shares_within_0.3_eV_of_the_valence_band_top_percent": {"N 2p": 55, "C 2p": 21, "H 1s": 10, "O 2p": 4, "Br 4p": 1, "the rest": 8}, "shares_within_0.3_eV_of_the_conduction_band_bottom_percent": {"C 2p": 65, "O 2p": 19, "N 2p": 10, "H 1s": 1, "the rest": 5}, "shares_of_the_highest_filled_state_percent": {"N 2p": 53, "C 2p": 24, "H 1s": 9, "O 2p": 4, "Br 4p": 2, "the rest": 8}, "shares_of_the_lowest_empty_state_percent": {"C 2p": 64, "O 2p": 19, "N 2p": 11, "H 1s": 1, "the rest": 5}}, "ground_state": {"method": "r²SCAN+rVV10", "program": "our DFT code", "energy_above_hull_meV_per_atom": 233, "magnetic_order": "none"}, "notes_on_the_results": {"notes": ["What a shell has below the lowest energy that is counted, as in the 2s bands of N, O and F, is left out, so its count can be short. That limit may run through a band here, so the marks and centres of N 2p may depend on it.", "The remaining notes are on the crystal's structure and ground state.", "Its volume ends 6% smaller than in the measured structure from which it began. The calculation leaves out thermal and zero-point expansion."]}, "run_times": {"this_property": ["Our DFT code, r²SCAN+rVV10 single point with density of states (52 atoms, 60 k-points, 440-point k-mesh for the density of states): 3.5 min on 16 vCPUs (AMD EPYC)."]}}